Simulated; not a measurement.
{"formula": "La(SeO3)F", "space_group": "P2_1/m", "property": "band gap", "method": {"name": "HSE06, without phonons or spin–orbit coupling, but for the values that name the coupling", "program": "dft", "known_error": "In our tests on crystals other than halides to which it gave 4 to 6 eV, HSE06 missed 14 measured band gaps by 0.4 eV on average, nearly always too narrow, and 28 edges of absorption by as much, either way."}, "notes": ["HSE06's band edges were sought on its k-mesh, at points where the ground state's bands lie at or near their edges, and where its own levels pointed to a narrower gap. So a place that symmetry doesn't fix is usually taken from those bands, and is only rough.", "Coordinates of k are in the reciprocal axes of the conventional cell."], "caution": "The crystal's structure or ground state is in some doubt; see the notes after the results.", "values": {"band_gap_eV": 5.69, "gap_type": "indirect", "valence_top_at": "zone-boundary point k = (0.5, 0, 0)", "conduction_bottom_at": "zone-boundary point k = (0.5, 0, −0.5)", "least_direct_gap_eV": 5.81, "least_direct_gap_at": "near k = (0.49, 0.25, −0.16)", "band_gap_with_spin_orbit_eV": 5.68}, "structure": {"cell": {"a": 4.693, "b": 7.404, "c": 6.8, "beta": 98.19}, "sites": [["La", "2e", 0.0505, 0.25, 0.146], ["Se", "2e", 0.8122, 0.25, 0.6496], ["O", "2e", 0.068, 0.25, 0.5017], ["O", "4f", 0.0816, 0.5791, 0.1847], ["F", "2e", 0.5515, 0.25, 0.1597]], "relaxed_in": "r²SCAN", "starting_structure": "a guess, made by putting other elements into another crystal's structure, and relaxing or resizing it with learned potentials"}, "ground_state": {"method": "r²SCAN", "program": "dft", "energy_above_hull_meV_per_atom": 57, "band_gap_eV": 4.63, "magnetic_order": "none"}, "notes_on_the_results": {"notes": ["The gap with spin–orbit coupling is HSE06's, less the 0.01 eV that the coupling takes from the gap in r²SCAN on this structure.", "The remaining notes are on the crystal's structure and ground state.", "Another structure of this formula, one from the Materials Project in space group P2_1/c, lies 53 meV per atom below the crystal."]}, "run_times": {"this_property": ["HSE06 single point with band energies (12 atoms, 24 k-points, bands at 5 k-points): 15 s on 16 vCPUs (AMD EPYC).", "r²SCAN+SOC single point with band energies (12 atoms, 45 k-points, with a search for the band edges over many further k-points): 10 s on 16 vCPUs (AMD EPYC).", "Together these used 6.7 vCPU-minutes.", "Of these, the runs added for a study of the band edges with spin–orbit coupling (methods run: r²SCAN+SOC) used 2.7 vCPU-minutes.", "A calculation may also rest on runs that weren't added for it."]}}